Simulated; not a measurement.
{"formula": "V9O17", "space_group": "P-1", "property": "magnetic ground state among collinear orders", "method": {"name": "r²SCAN+U (U = 1 eV on V)", "program": "dft", "known_error": "On oxides and halides with a U in our tests, it told rightly whether a magnet has a net moment or is an antiferromagnet in 158 of 184, missed measured ordered moments by 0.3 μB on average, and gave an order to 10 of 11 that really have none. Its competing phases and elements may have used any of our builds. Put on one zero, their energies agreed within 0.13 meV per atom in nine of ten, but about one magnetic run in fifty ended in another state."}, "notes": ["The moments are spins alone, and a site's is that within a sphere whose radius is about 0.4 of its atom's shortest bond.", "A label such as V1 counts that element's sites, in the structure's order.", "In our tests on oxides, the gap in r²SCAN with a U missed measured ones by 0.5 eV on average, and was about as often too wide as too narrow."], "caution": "Some of these results are doubtful; see the notes after them.", "values": {"magnetic_order": "ferromagnetic", "kind_of_order_is_decided_in_this_method": false, "net_moment_μB_per_formula_unit": 11.0, "magnetisation_T": 0.49, "site_moments_μB": {"V1": 0.96, "V2": 0.9, "V3": 0.89, "V4": 1.33, "V5": 0.85, "V6": 1.36, "V7": 0.84, "V8": 0.81, "V9": 0.91, "V10": 1.02, "O1": -0.09, "O2": -0.06, "O3": -0.04, "O4": -0.1, "O5": -0.06, "O6": -0.05, "O7": -0.11, "O8": -0.07, "O10": -0.05, "O11": -0.07, "O13": -0.05, "O14": -0.05, "O16": -0.06, "O17": -0.09}, "list_of_orders": [{"order": "parallel spins", "energy_meV_per_magnetic_atom": 0}, {"order": "spins opposed in all of the V7–V8 pairs at 2.81 Å, none of the V10–V3 pairs at 2.90 Å, none of the V2–V9 pairs at 2.91 Å, none of the V3–V5 pairs at 2.93 Å, none of the V6–V8 pairs at 2.97 Å, none of the V1–V10 pairs at 2.99 Å, none of the V2–V3 pairs at 3.43 Å, none of the V1–V9 pairs at 3.48 Å and none of the V3–V6 pairs at 3.51 Å", "energy_meV_per_magnetic_atom": 4.3}, {"order": "spins opposed in none of the V7–V8 pairs at 2.81 Å, none of the V10–V3 pairs at 2.90 Å, all of the V2–V9 pairs at 2.91 Å, none of the V3–V5 pairs at 2.93 Å, none of the V6–V8 pairs at 2.97 Å, none of the V1–V10 pairs at 2.99 Å, all of the V2–V3 pairs at 3.43 Å, none of the V1–V9 pairs at 3.48 Å and none of the V3–V6 pairs at 3.51 Å", "energy_meV_per_magnetic_atom": 4.4}]}, "structure": {"cell": {"a": 5.438, "b": 6.946, "c": 14.538, "alpha": 95.64, "beta": 89.9, "gamma": 107.31}, "sites": [["V", "1a", 0, 0, 0], ["V", "1c", 0, 0.5, 0], ["V", "2i", 0.1487, 0.3924, 0.7755], ["V", "2i", 0.149, 0.8928, 0.7753], ["V", "2i", 0.2718, 0.9038, 0.3339], ["V", "2i", 0.2721, 0.4173, 0.3437], ["V", "2i", 0.302, 0.8059, 0.5467], ["V", "2i", 0.2913, 0.3028, 0.542], ["V", "2i", 0.4252, 0.7995, 0.1075], ["V", "2i", 0.4159, 0.3022, 0.1198], ["O", "2i", 0.0348, 0.816, 0.4579], ["O", "2i", 0.0607, 0.6374, 0.1263], ["O", "2i", 0.0434, 0.1066, 0.7262], ["O", "2i", 0.1057, 0.7582, 0.6384], ["O", "2i", 0.1227, 0.2927, 0.0357], ["O", "2i", 0.1348, 0.6185, 0.3071], ["O", "2i", 0.2077, 0.2719, 0.2198], ["O", "2i", 0.2201, 0.0294, 0.8981], ["O", "2i", 0.3017, 0.546, 0.4815], ["O", "2i", 0.2842, 0.6793, 0.8041], ["O", "2i", 0.2966, 0.0116, 0.0813], ["O", "2i", 0.3551, 0.1878, 0.4054], ["O", "2i", 0.3592, 0.6672, 0.9885], ["O", "2i", 0.3741, 0.4377, 0.6605], ["O", "2i", 0.4616, 0.1037, 0.5716], ["O", "2i", 0.456, 0.398, 0.846], ["O", "2i", 0.4788, 0.9468, 0.2444]], "relaxed_in": "r²SCAN+U (U = 1 eV on V)", "starting_structure": "a calculated one from the Materials Project"}, "ground_state": {"method": "r²SCAN+U", "program": "dft", "energy_above_hull_meV_per_atom": 3}, "notes_on_the_results": {"notes": ["By their coarse meshes of k-points, the list's energies can be several meV off.", "The magnetic order is undecided, since the lowest states are too close to rank with confidence. One of them has a net moment of 10.0 μB per formula unit, and the values are for another.", "This is the lowest state found from 68 collinear starts. The list's distances and energies, per V, are from rougher runs with fewer k-points, on one structure close to the final one. With the two compared states relaxed and with the full k-points, the best other state lies 3.1 meV per V higher. The list leaves out further states, from +8.9 up.", "The electrons with a U may settle in several states, and this is the lowest that a search found in this cell."]}}